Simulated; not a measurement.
{"formula": "Ba3TiS5", "space_group": "I4/mcm", "property": "point defect", "of": {"defect": "interstitial Ba"}, "method": {"name": "r²SCAN+rVV10 supercell at one k-point, searched from several starting structures in PBEsol, corrected for its size, and set against HSE06's band edges", "program": "VASP 6.6.1, with our DFT code for the band edges and the permittivity, and pydefect 0.10.1 for the correction", "known_error": "This sort of defect wasn't checked systematically, but donors' levels deeper than 0.1 eV were 0.4 eV from measured ones on average, and anion vacancies' 0.6 eV; formation energies were 0.5 eV off for Schottky and Frenkel pairs, nearly all in halides, and a like calculation of neutral oxygen vacancies was 0.8 eV off."}, "notes": ["Charges from +2 to 0 were calculated, in a supercell of 72 atoms whose images lie 11.9 Å apart. There, at one mean-value k-point, away from Γ, VASP relaxed seven defect structures with PBEsol, and then, with r²SCAN+rVV10, the best at each charge that the defect held. A relaxation stops, often at its first step in the second functional, once it is predicted to gain under 4 meV more in the first or 8 meV in the second, and that gain is counted. One that runs out of steps may have up to 50 meV left. The size correction (after Kumagai and Oba) uses a static permittivity of 14 to 24 by axis.", "Only its likeliest places were calculated, so a lower one may have been missed. Only the nearest neighbours are listed, so longer bonds may be left out.", "The remaining notes are on the crystal's structure and ground state.", "The gap in r²SCAN+rVV10 is typically 20 to 30% too narrow, by our tests."], "caution": "Some of these results are doubtful; see the notes after them.", "values": {"host_band_gap_eV": 2.21, "stable_charges": [2, 1, 0], "further_charges_may_be_stable": true, "transition_levels": [{"charges": "+2/+1", "above_valence_band_eV": 1.59, "below_conduction_band_eV": 0.62, "kind": "electron localised at the defect"}, {"charges": "+1/0", "above_valence_band_eV": null, "below_conduction_band_eV": null}], "formation_energy_with_fermi_level_at_valence_band_top_eV": {"+2": 1.53, "+1": 3.12, "0": null}, "formation_energy_with_fermi_level_in_mid_gap_eV": 3.74, "growth_for_these_energies": {"favours_the_defect": "most", "chemical_potentials_from_elements_at_0_K_eV": {"Ba": -3.0}, "in_equilibrium_with": ["solid BaS from the Materials Project", "solid TiS from the Materials Project"]}, "opposite_growth": {"chemical_potentials_from_elements_at_0_K_eV": {"Ba": -4.88}, "in_equilibrium_with": ["solid Ba₂TiS₄ from the Materials Project", "solid BaS₃ from the Materials Project"], "adds_to_formation_energy_eV": 1.88}, "unpaired_electrons": {"+2": 0, "+1": 1}, "capture_of_a_carrier": {"charge_before": 1, "captures": "hole", "zero_phonon_line_eV": 1.59, "relaxation_energy_eV": 0.46, "mean_phonon_energy_meV": 30, "huang_rhys_factor": 15.6, "classical_barrier_to_nonradiative_capture_eV": 0.69, "emission_peak_if_radiative_eV": 1.13, "emission_width_at_300_K_eV": 0.38}}, "structure": {"cell": {"a": 8.421, "c": 13.869}, "sites": [["Ba", "4a", 0, 0, 0.25], ["Ba", "8h", 0.1612, 0.6612, 0], ["Ti", "4b", 0, 0.5, 0.25], ["S", "4c", 0, 0, 0], ["S", "16l", 0.1492, 0.6492, 0.3478]], "relaxed_in": "r²SCAN+rVV10", "starting_structure": "a measured one from the Crystallography Open Database"}, "ground_state": {"method": "r²SCAN+rVV10", "program": "our DFT code", "energy_above_hull_meV_per_atom": 0, "magnetic_order": "none"}, "notes_on_the_results": {"notes": ["Aligned by the mean electrostatic potential, HSE06's valence-band top lies 0.33 eV below r²SCAN+rVV10's, and its conduction-band bottom 0.26 eV above r²SCAN+rVV10's, whose gap is 1.61 eV with the supercell's settings. Unless it is said below, a deep level stays put while those edges move, so its depth changes by that edge's shift.", "At the level (+2/+1) the electron is localised on a single Ti (one with 4 S neighbours). Its energy is taken from the orbital that it fills, in the distorted cell with that orbital empty, since r²SCAN would spread it out, and moves with the conduction-band bottom from r²SCAN to HSE06. The level (+1/0) isn't given: a further electron may well be held like the one before it, but this method can't show how deeply. It isn't known whether the defect can turn negative.", "At a charge of +2, it has 5 S at 2.79 to 3.34 Å and 1 Ba at 3.02 Å, and one Ba atom has moved 1.5 Å away from it. At a charge of +1 the defect has the localised electron. 73% of its orbital is on one Ti, with 7% on one Ba nearby. The Ti's 4 bonds to S, of 2.21 to 2.27 Å, lengthen by between 0.03 and 0.08 Å. Farther out, one Ba at 3.80 Å moves most, by 0.35 Å inwards.", "At a charge of 0 it or the atoms near it can rearrange, but the best such structure that was found misses being stable by 0.48 eV where it comes nearest: it has 5 S at 2.84 to 3.37 Å and 1 Ba at 3.05 Å, and one Ba atom has moved 1.5 Å away from it.", "From its element at 0 K, whatever else that would form, it costs 3.00 eV less.", "At a charge of +1 the defect can capture a hole from the valence-band top, which frees 1.59 eV. The atoms then move, by 5.8 amu^½ Å in mass-weighted distance, and give 0.46 eV to phonons, so the emission peaks at 1.13 eV. Of that relaxation, 0.17 eV is the correction for the cell's size, mostly for the ions' polarisation beyond it. The motion and its forces are only those within the cell. By the forces that set off that motion, the phonons' mean energy is 30 meV, and so the Huang–Rhys factor is 16. That makes the band 0.28 eV wide at half its height in the cold, and 0.38 eV at 300 K. The two states' parabolas cross 0.69 eV up, which is the classical barrier to capture without light. Any error in HSE06's gap passes into these energies. Stiff modes rule the phonons' mean energy, so the Huang–Rhys factor is a lower bound. In our tests in GaN, this method's emission peaks were 0.15 to 0.9 eV too low.", "These further numbers aren't settled. By r²SCAN+rVV10's own states, at +2, +1 and 0, without the trapped one, (+1/0) lies 0.24 eV inside the conduction band. A carrier in a wide orbital is counted from its band edge there, and moves with it from r²SCAN to HSE06. The energy of so spread an electron depends on the cell. At its one k-point, the perfect crystal's lowest empty level lies 0.09 eV above the conduction-band bottom.", "These numbers aren't settled, and are only for information. With the Fermi level at the valence-band top, the formation energy came out at 5.22 eV or less at a charge of 0. A bound isn't a run's energy, but that of the next charge with a weakly bound carrier added."]}, "run_times": {"this_property": ["Our DFT code, r²SCAN single point, 2 runs (18 atoms): 11 s (3×3×3 k-mesh) and 15 s (75 k-points) on 4 vCPUs (AMD EPYC).", "Our DFT code, r²SCAN single point with band energies (18 atoms, 3×3×3 k-mesh, bands at 38 k-points): 11 s on 16 vCPUs (AMD EPYC).", "Our DFT code, r²SCAN single point with band energies, 2 runs (18 atoms): 17 s (75 k-points, bands at 4 k-points) and 19 s (3×3×3 k-mesh, bands at 17 k-points) on 4 vCPUs (AMD EPYC).", "Our DFT code, HSE06 single point with band energies (18 atoms, 3×3×3 k-mesh, bands at 3 k-points): 1.9 min on 16 vCPUs (AMD EPYC).", "Our DFT code, r²SCAN DFPT Γ-point phonons, permittivity and Born charges with their ground state (18 atoms, 32 k-points, further k-points of its own for the field's response): 56 s on 16 vCPUs (AMD EPYC).", "pydefect, finite-size charge corrections, 14 runs: 3 to 7 s each on 4 vCPUs (AMD EPYC), summing to 56 s.", "Its runs, timed or not, include those on the perfect crystal, and any on an element, but not those behind its hull of competing phases."]}}